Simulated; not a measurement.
{"formula": "NiPt3Ge2", "space_group": "Ibam", "property": "orbital make-up of the electronic states", "method": {"name": "r²SCAN, with Löwdin's projections of the states", "program": "our DFT code", "known_error": "In our tests on 61 crystals, our DFT code and VASP agreed within 0.05 eV on a centre and 1 point on a share nine times in ten, but another choice of orbitals often changes a share by 10 to 60% of itself, and typically moves a centre by 0.1 eV, or by 0.3 for an early metal's d and 0.7 for a metal's p."}, "notes": ["Our DFT code projects the states on free atoms' orbitals, made orthogonal by Löwdin's method, and our own script averages over energy, so counts and shares are approximate.", "A shell's centre is the mean energy of the middle 80% of its filled states, over all its element's atoms, and its marks are the means around their 10% and 90% points. Its count includes its share of the bonds, so a formally empty shell has one too.", "Energies are from the Fermi level, and states are counted down to −12 eV, or −17 for Ge 4s and Ge 4p. A shell may have gaps between its marks, so its centre is a mean and needn't be a level. Weight in a distant band can pull a mark far out, and the centre too.", "Densities of states are of both spins, and are converged to about 5%, except beside narrow peaks and in dips. Those at the Fermi level are averaged over about 0.1 eV, so beside a steep edge they take in its tail.", "The rest of the states lies in shells that aren't named, such as most elements' outer s, or in no orbital, as between the atoms. Most metals' empty p shells aren't projected on, so their neighbours' counts and shares take in part of that weight.", "These states are calculated without spin–orbit coupling, which would split Pt 5d."], "structure": {"cell": {"a": 5.271, "b": 12.541, "c": 5.369}, "sites": [["Ni", "4a", 0, 0, 0.25], ["Pt", "4b", 0.5, 0, 0.25], ["Pt", "8j", 0.2391, 0.1823, 0], ["Ge", "8j", 0.2303, 0.8731, 0]], "relaxed_in": "r²SCAN", "starting_structure": "a calculated one from the Alexandria database"}, "values": {"filled_shells": {"Ni 3d": {"electrons_per_atom": 8.9, "centre_eV": -2.18, "lower_mark_eV": -4.3, "upper_mark_eV": -1.2}, "Pt 5d": {"electrons_per_atom": 9.0, "centre_eV": -3.89, "lower_mark_eV": -6.4, "upper_mark_eV": -1.7}, "Ge 4s": {"electrons_per_atom": 1.4, "centre_eV": -10.2, "lower_mark_eV": -11.9, "upper_mark_eV": -3.4}, "Ge 4p": {"electrons_per_atom": 2.9, "centre_eV": -5.22, "lower_mark_eV": -7.6, "upper_mark_eV": -1.8}}, "states_at_the_fermi_level_per_eV_per_atom": 0.19, "mean_states_per_eV_per_atom_in_ranges_from_the_fermi_level": {"−1.5 to 0 eV": 0.5, "−0.3 to 0 eV": 0.16, "0 to 0.3 eV": 0.22, "0 to 1.5 eV": 0.41}, "shares_at_the_fermi_level_percent": {"Pt 5d": 35, "Ge 4p": 23, "Ni 3d": 21, "Ge 4s": 8, "the rest": 14}, "states_at_the_fermi_level_per_eV_per_atom_of_its_element": {"Ni 3d": 0.24, "Pt 5d": 0.13, "Ge 4s": 0.043, "Ge 4p": 0.13}}, "ground_state": {"method": "r²SCAN", "program": "our DFT code", "energy_above_hull_meV_per_atom": 64, "magnetic_order": "none"}, "notes_on_the_results": {"notes": ["Within 1.5 eV of the Fermi level the density of states, per eV and atom and averaged over about 0.1 eV, is highest (1.69) at the lower end of that range. Within 1.5 eV of the Fermi level it is lowest (0.16) at −0.10 eV."]}, "run_times": {"this_property": ["Our DFT code, r²SCAN single point with density of states (12 atoms, 7×7×7 k-mesh, 14×14×14 k-mesh for the density of states): 91 s on 16 vCPUs (Intel Xeon)."]}}